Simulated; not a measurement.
{"formula": "Y(BH4)3", "space_group": "Fm-3c", "property": "point defect", "of": {"defect": "La on Y's site"}, "method": {"name": "r²SCAN supercell at one k-point, searched from several starting structures in PBEsol, corrected for its size, and set against HSE06's band edges", "program": "VASP 6.6.1, with our DFT code for the band edges and the permittivity, and pydefect 0.10.1 for the correction"}, "notes": ["Where La has a partly filled d or f shell, its levels are less sure, since r²SCAN misplaces such a shell.", "An electron that might trap itself beside it wasn't sought. This La has no valence electron left to give once the defect's charge is 0, so at +2 the further holes are on the host's atoms. Only the nearest neighbours are listed, so longer bonds may be left out. HSE06 often makes so wide a gap too narrow, by a few tenths of an eV or, in the widest, by over 2 eV, so levels may lie further from one edge or both than is given, and one just inside the true gap may be missed. The edges' error also passes into the formation energies of charged states, and of those with a shallow or localised carrier.", "The remaining notes are on the crystal's structure and ground state.", "The gap in r²SCAN is typically 20 to 30% too narrow, by our tests."], "caution": "Some of these results are doubtful; see the notes after them.", "structure": {"cell": {"a": 10.993}, "sites": [["Y", "8b", 0, 0, 0], ["B", "24c", 0.25, 0, 0], ["H", "96i", 0, 0.0927, 0.1886]], "relaxed_in": "r²SCAN", "starting_structure": "a calculated one from the Open Quantum Materials Database"}, "values": {"host_band_gap_eV": 5.89, "stable_charges": [0], "further_charges_may_be_stable": true, "transition_levels": [], "formation_energy_with_fermi_level_at_valence_band_top_eV": {"0": 0.68}, "formation_energy_with_fermi_level_in_mid_gap_eV": 0.68, "growth_for_these_energies": {"chemical_potentials_from_elements_at_0_K_eV": {"La": -2.86, "Y": -2.27}, "in_equilibrium_with": ["solid YH₃ from the Materials Project", "solid LaB₆ from the Materials Project", "solid YB₄ from the Materials Project"]}}, "ground_state": {"method": "r²SCAN", "program": "our DFT code", "energy_above_hull_meV_per_atom": 0, "magnetic_order": "none"}, "notes_on_the_results": {"notes": ["Charges from +2 to −2 were calculated, in a supercell of 128 atoms whose images lie 11.0 Å apart. There, at one mean-value k-point, away from Γ, VASP relaxed 17 defect structures with PBEsol, and then, with r²SCAN, the best at each charge that the defect held. A relaxation stops, often at its first step in the second functional, once it is predicted to gain under 4 meV more in the first or 8 meV in the second, and that gain is counted. One that runs out of steps may have up to 50 meV left. The size correction (after Kumagai and Oba) uses a static permittivity of 5.0.", "Aligned by the mean electrostatic potential, HSE06's valence-band top lies 0.54 eV below r²SCAN's, and its conduction-band bottom 0.28 eV above r²SCAN's, whose gap is 5.07 eV with the supercell's settings. Unless it is said below, a deep level stays put while those edges move, so its depth changes by that edge's shift.", "At a charge of 0, it has 12 H at 2.40 Å and 6 B at 2.83 Å, where Y had 12 H at 2.31 Å and 6 B at 2.75 Å. At a charge of +2, it has 10 H at 2.34 to 2.42 Å and 5 B at 2.77 to 2.82 Å, where Y had 12 H at 2.31 Å and 6 B at 2.75 Å (of which 1 B is now 4.18 Å away and 2 H are now 3.77 to 4.04 Å away), and one H atom has moved 3.9 Å off its site.", "By these energies the crystal can't form from H₂ at 1000 K and 1 bar (−0.71 eV for H), so the growth that needs the least of that gas is taken, whether or not it is the best.", "The following capture's numbers are only for information, and aren't settled, since the energy of one of its two charges isn't. At a charge of +1 the defect can capture an electron from the conduction-band bottom, which frees 4.80 eV. The atoms then rearrange, by 4.9 amu^½ Å in mass-weighted distance, and give 2.21 eV to phonons, so the emission peaks at 2.58 eV. Of that relaxation, 0.29 eV is the correction for the cell's size, mostly for the ions' polarisation beyond it. The motion and its forces are only those within the cell. An atom moves by 1.5 Å or more, so that distance is too long if a like site lies nearer. By the forces that set off that motion, the phonons' mean energy is 146 meV, and so the Huang–Rhys factor is 15. That makes the band 1.34 eV wide at half its height in the cold, and 1.35 eV at 300 K. The two states' parabolas cross 0.75 eV up, which is the classical barrier to capture without light. Any error in HSE06's gap passes into these energies. This capture is at the level (+1/0), 1.10 eV above the valence-band top and 4.80 eV below the conduction-band bottom. That isn't among the levels above, since the state at a charge of +1 misses being stable by 0.28 eV where it comes nearest. In that state the hole traps itself. It is shared by two B, which close from 3.83 to 3.51 Å and hold 27% and 24% of its orbital.", "At a charge of +2, but for the move of the valence-band top to HSE06's, holes are bound hardly more deeply than in the perfect crystal, if at all, and may lie on the host. So that charge isn't counted. Whether a charge more positive than 0 is stable isn't known, since that turns on an energy that this method can't give.", "These numbers aren't settled, and are only for information. With the Fermi level at the valence-band top, the formation energy came out at −2.07 eV at a charge of +2 and −0.42 eV at +1. Counted from the valence-band top, the runs put the level (+2/0) at 1.37 eV."], "on_the_method": {"known_error": "This sort of defect wasn't checked systematically, but donors' levels deeper than 0.1 eV were 0.4 eV from measured ones on average, and anion vacancies' 0.6 eV; formation energies were 0.5 eV off for Schottky and Frenkel pairs, nearly all in halides, and a like calculation of neutral oxygen vacancies was 0.8 eV off."}}, "run_times": {"this_property": ["Our DFT code, r²SCAN single point (32 atoms, 3×3×3 k-mesh): 4 s on 4 vCPUs (AMD EPYC).", "Our DFT code, HSE06 single point (32 atoms, 16 k-points): 14 s on 16 vCPUs (Intel Xeon).", "Our DFT code, r²SCAN single point with band energies (32 atoms, 4×4×4 k-mesh, bands at 4 k-points): 4 s on 4 vCPUs (AMD EPYC).", "Our DFT code, r²SCAN DFPT Γ-point phonons, permittivity and Born charges with their ground state (32 atoms, 3×3×3 k-mesh, further k-points of its own for the field's response): 15 s on 16 vCPUs (AMD EPYC).", "pydefect, finite-size charge corrections, 21 runs: 2 to 7 s each on 4 vCPUs (AMD EPYC), summing to 60 s.", "Its runs, timed or not, include those on the perfect crystal, and any on an element, but not those behind its hull of competing phases."]}}